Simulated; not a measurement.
{"formula": "Tl4ZrS4", "space_group": "P-1", "property": "refractive index and optical absorption", "method": {"name": "r²SCAN+rVV10 by independent particles, moved to HSE06's gap, without excitons, local fields, phonons or spin–orbit coupling", "program": "dft", "known_error": "In our tests on 54 crystals with direct gaps over 1.2 eV, it missed the refractive index measured below the gap by 3% on average, while Abbe numbers were about a quarter too high, and absorption near the edge was often only half the measured."}, "notes": ["If p, d or f levels of Tl form a band edge, spin–orbit coupling mixes them, which can brighten a weak or forbidden transition, though not one that parity forbids.", "The onsets share the error of HSE06's gap. In our tests on 150 semiconductors to which it gave 1 to 4 eV, HSE06 missed the measured gap by 0.3 eV on average, and was up to about 1 eV too narrow in ionic ones.", "Coordinates of k are in the reciprocal axes of the conventional cell.", "The remaining notes are on the crystal's structure and ground state.", "The gap in r²SCAN+rVV10 is typically 20 to 30% too narrow, by our tests.", "With spin–orbit coupling a gap in r²SCAN+rVV10 is usually too narrow, so it needn't be nearer the real one than the gap without."], "caution": "Some of these results are doubtful; see the notes after them.", "values": {"refractive_index_at_long_wavelengths": 3.05, "electronic_permittivity": 9.28, "refractive_index_at_589_nm": 3.59, "refractive_index_at_589_nm_by_polarisation": {"at 5° from c": 3.52, "at 31° from a": 3.62, "at 26° from b": 3.63}, "birefringence_at_long_wavelengths": 0.07, "birefringence_at_589_nm": 0.109, "abbe_number": null, "onset_of_direct_absorption_at_1_per_μm_eV": 2.31, "onset_above_band_gap_eV": 0.23, "onset_of_direct_absorption_at_10_per_μm_eV": 2.59, "direct_absorption_at_589_nm_per_μm": 0, "efficiency_of_an_ideal_solar_cell_0.5_μm_thick_by_direct_absorption_percent": 15.1}, "structure": {"cell": {"a": 9.045, "b": 9.04, "c": 15.507, "alpha": 103.93, "beta": 105.12, "gamma": 90.19}, "sites": [["Tl", "2i", 0.051, 0.584, 0.801], ["Tl", "2i", 0.2209, 0.2236, 0.4005], ["Tl", "2i", 0.2238, 0.5882, 0.5978], ["Tl", "2i", 0.2274, 0.9497, 0.7962], ["Tl", "2i", 0.2288, 0.4006, 0.9935], ["Tl", "2i", 0.3808, 0.5945, 0.3926], ["Tl", "2i", 0.3924, 0.2048, 0.1941], ["Tl", "2i", 0.3946, 0.7798, 0.999], ["Tl", "2i", 0.4149, 0.9616, 0.5998], ["Tl", "2i", 0.4194, 0.4028, 0.8], ["Zr", "1a", 0, 0, 0], ["Zr", "2i", 0.0172, 0.1829, 0.5996], ["Zr", "2i", 0.1745, 0.8072, 0.1994], ["S", "2i", 0.0605, 0.5485, 0.4031], ["S", "2i", 0.0672, 0.8934, 0.5791], ["S", "2i", 0.071, 0.7304, 0.0201], ["S", "2i", 0.0891, 0.0821, 0.1792], ["S", "2i", 0.0979, 0.2375, 0.7778], ["S", "2i", 0.2386, 0.5347, 0.1958], ["S", "2i", 0.2538, 0.886, 0.3787], ["S", "2i", 0.275, 0.0718, 0.9977], ["S", "2i", 0.2903, 0.2522, 0.6041], ["S", "2i", 0.4438, 0.8788, 0.1962]], "relaxed_in": "r²SCAN+rVV10", "starting_structure": "a measured one from the Crystallography Open Database"}, "ground_state": {"method": "r²SCAN+rVV10", "program": "dft", "energy_above_hull_meV_per_atom": 0, "magnetic_order": "none"}, "notes_on_the_results": {"notes": ["Every transition is moved up by 0.29 eV, which makes the least direct gap 2.13 eV, as in HSE06. The band gap in HSE06 is 2.08 eV, and without phonons nothing is absorbed between the two.", "The transition across r²SCAN+rVV10's least direct gap, at the zone-boundary point k = (0.5, 0, 0), is forbidden or nearly so: its Kane energy 2|p|²/m is under 0.01 eV. The first transition at that point whose mean Kane energy is 1 eV or more lies 0.86 eV higher.", "The polarisations' onsets lie close together: their spread, from where one reaches 1 per μm to where all do, is 0.03 eV.", "Up to 9 eV, the mean ε₂, smoothed by 0.1 eV, has a peak of 15 at 3.5 eV.", "The mean index rises by 0.7738 from 656 to 486 nm, for an Abbe number of 3.4, which doesn't count, since the crystal absorbs at or near those wavelengths.", "Sunlight (AM1.5G) offers 12.9 mA/cm² above the band gap of 2.08 eV, of which a film 500 nm thick on a mirror, with no reflection at its front, absorbs 9.2. With only the radiative loss of a perfect absorber with that gap, a film's efficiency would be 15.1%.", "Spin–orbit coupling, which is left out, narrows the least direct gap by 0.12 eV, and may move the onsets by as much. The absorption at 589 nm could then be much stronger.", "The remaining notes are on the crystal's structure and ground state.", "The ground state's band edges weren't searched for again with spin–orbit coupling, so its gap with that may be too wide."]}, "run_times": {"this_property": ["HSE06 single point with band energies (45 atoms, 4 k-points, bands at 8 k-points): 2.0 min on 32 vCPUs (AMD EPYC).", "r²SCAN+rVV10 single point with independent-particle optics (45 atoms, 18 k-points, 457 bands, k·p interpolation between the k-points): 2.0 min on 16 vCPUs (Intel Xeon).", "r²SCAN+rVV10 single point with independent-particle optics (45 atoms, 18 k-points, 1 k-point for the optics, 104 empty bands): 66 s on 16 vCPUs (Intel Xeon).", "Together these used 1.9 vCPU-hours."]}}